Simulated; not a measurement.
{"formula": "CrV2MoO6", "space_group": "R3", "property": "magnetic ground state among collinear orders", "method": {"name": "r²SCAN+U (U = 1 eV on Cr, 1 eV on V and 2.7 eV on Mo)", "program": "our DFT code", "known_error": "On oxides and halides with a U in our tests, it told rightly whether a magnet has a net moment or is an antiferromagnet in 158 of 184, missed measured ordered moments by 0.3 μB on average, and gave an order to 10 of 11 that really have none. Its competing phases and elements may have used any of our builds. Put on one zero, their energies agreed within 0.13 meV per atom in nine of ten, but about one magnetic run in fifty ended in another state."}, "notes": ["The moments are spins alone, and a site's is that within a sphere whose radius is about 0.4 of its atom's shortest bond. That holds only a third to three quarters of a 4d or 5d ion's spin.", "A label such as V1 counts that element's sites, in the structure's order.", "In r²SCAN+U, our DFT code puts Mo₂O₃, of which our lists have no measured sample, 0.2 eV per Mo below a mixture of Mo and MoO₂, with the metal at its fitted energy. VASP, whose U acts on other orbitals, puts it 0.1 eV above. So the energy of a reaction in which trivalent Mo changes its valence is unsure by a few tenths of an eV per Mo, which can bear on the energy above the hull.", "The gap in r²SCAN+U may be too narrow, but a U on Mo or W can also open a gap in a crystal that is really a metal."], "caution": "Some of these results are doubtful; see the notes after them.", "values": {"magnetic_order": "antiferromagnetic", "kind_of_order_is_decided_in_this_method": true, "net_moment_μB_per_formula_unit": 0.0, "site_moments_μB": {"Cr": [2.44, -2.44], "V1": [1.5, -1.5], "V2": [1.47, -1.47], "Mo": [1.6, -1.6]}, "list_of_orders": [{"order": "the ground state's order (spins opposed in all of the Cr–V1 pairs at 2.78 Å, none of the Mo–V2 pairs at 2.79 Å, all of the Cr–V2 pairs at 3.01 Å, none of the Cr–Mo pairs at 3.74 Å, all of the V1–V2 pairs at 3.74 Å, none at 3.78 Å and all of the Cr–Mo pairs at 3.79 Å)", "energy_meV_per_magnetic_atom": -53}, {"order": "Cr and Mo opposed to V (spins opposed in all of the Cr–V1 pairs at 2.78 Å, all of the Mo–V2 pairs at 2.79 Å, all of the Cr–V2 pairs at 3.01 Å, none of the Cr–Mo pairs at 3.74 Å, none of the V1–V2 pairs at 3.74 Å, none at 3.78 Å and none of the Cr–Mo pairs at 3.79 Å)", "energy_meV_per_magnetic_atom": -46}, {"order": "spins opposed in none of the Cr–V1 pairs at 2.78 Å, none of the Mo–V2 pairs at 2.79 Å, all of the Cr–V2 pairs at 3.01 Å, all of the Cr–Mo pairs at 3.74 Å, all of the V1–V2 pairs at 3.74 Å, all at 3.78 Å and all of the Cr–Mo pairs at 3.79 Å", "energy_meV_per_magnetic_atom": -43}, {"order": "Cr and V opposed to Mo (spins opposed in none of the Cr–V1 pairs at 2.78 Å, all of the Mo–V2 pairs at 2.79 Å, none of the Cr–V2 pairs at 3.01 Å, all of the Cr–Mo pairs at 3.74 Å, none of the V1–V2 pairs at 3.74 Å, none at 3.78 Å and all of the Cr–Mo pairs at 3.79 Å)", "energy_meV_per_magnetic_atom": -38}, {"order": "parallel spins", "energy_meV_per_magnetic_atom": 0}, {"order": "Cr opposed to V and Mo (spins opposed in all of the Cr–V1 pairs at 2.78 Å, none of the Mo–V2 pairs at 2.79 Å, all of the Cr–V2 pairs at 3.01 Å, all of the Cr–Mo pairs at 3.74 Å, none of the V1–V2 pairs at 3.74 Å, none at 3.78 Å and all of the Cr–Mo pairs at 3.79 Å)", "energy_meV_per_magnetic_atom": 5.2}]}, "structure": {"cell": {"a": 5.084, "c": 14.056}, "sites": [["Cr", "3a", 0, 0, 0], ["V", "3a", 0, 0, 0.1971], ["V", "3a", 0, 0, 0.6958], ["Mo", "3a", 0, 0, 0.4992], ["O", "9b", 0.0176, 0.3495, 0.2661], ["O", "9b", 0.0423, 0.6806, 0.7618]], "relaxed_in": "r²SCAN+U (U = 1 eV on Cr, 1 eV on V and 2.7 eV on Mo)", "starting_structure": "a calculated one from the Alexandria database"}, "ground_state": {"method": "r²SCAN+U", "program": "our DFT code", "energy_above_hull_meV_per_atom": 15}, "notes_on_the_results": {"notes": ["By their coarse meshes of k-points, the list's energies can be several meV off.", "Spins are opposed in all of the Cr–V1 pairs at 2.77 Å and in all of the Cr–V2 pairs at 2.96 Å.", "This is the lowest state found from 33 collinear starts. The list's distances and energies, per Cr or V or Mo atom, are from rougher runs with fewer k-points, on the structure relaxed from parallel spins. With the two compared states relaxed and with the full k-points, this state lies 65 meV per Cr or V or Mo atom below parallel spins. The list leaves out further states, from −39 up.", "The electrons with a U may settle in several states, and this is the lowest that a search found in this cell."]}}